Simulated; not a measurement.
{"material": "amorphous Al₃₈La₃₁Hf₂₄Zr₇ oxide", "nominal_atomic_percent": {"Al": 14.31, "Hf": 9.04, "La": 11.68, "O": 62.34, "Zr": 2.64}, "how_its_cells_were_made": "The learned potential PET-MAD-S 1.6 cooled 6 melts of about 100 atoms (starting temperature 4200 to 4500 K) at 93 to 99 K/ps, with its pressure corrected to DFT's, to 45% of their starting temperature, and then to 300 K in a few ps. VASP, in r²SCAN+rVV10 without spin, then relaxed each glass's atoms and volume at 0 K. Springs kept the hot anions from pairing. So fast a quench leaves more disorder than a real glass has, and the composition may really crystallise or unmix.", "cell": "Number 4 of 6. One cell's values scatter about the glass's.", "atoms_in_the_cell": {"Al": 14, "Hf": 9, "La": 12, "O": 63, "Zr": 3}, "structure": {"method": "A learned potential's quench, last relaxed in r²SCAN+rVV10 by our DFT code.", "cubic_cell_side_angstrom": 10.98, "positions_angstrom": {"Al": [[9.78, 7.58, 1.75], [4.39, 6.15, 10.17], [1.94, 2.88, 0.53], [2.98, 0.27, 2.25], [2.11, 3.02, 3.3], [4.71, 4.42, 1.6], [10.1, 0.39, 4.01], [9.85, 8.28, 4.93], [5.9, 6.46, 7.6], [1.39, 0.02, 8.75], [1.14, 4.2, 6.42], [10.48, 10.9, 6.84], [3.69, 4.36, 7.94], [5.09, 2.13, 3.28]], "Hf": [[1.5, 8.75, 3.68], [5.98, 1.1, 5.9], [9.93, 8.9, 9.62], [4.58, 8.94, 5.4], [10.37, 2.81, 9.22], [4.43, 10.29, 8.5], [6.64, 3.31, 8.32], [7.68, 0.5, 8.81], [7.76, 9.33, 6.37]], "La": [[7.2, 6.22, 3.76], [8.01, 5.53, 0.06], [8.04, 2.2, 1.82], [10.45, 4.79, 3.12], [2.4, 0.98, 5.83], [3.48, 5.52, 4.77], [9.54, 5.87, 7.52], [4.76, 1.78, 10.74], [10.88, 0.09, 1.01], [1.13, 5.81, 10.41], [6.95, 9.73, 2.78], [8.92, 2.75, 5.69]], "O": [[10.26, 8.8, 0.65], [6.33, 10.14, 5.07], [8.36, 7.56, 9.74], [9.34, 10.15, 8.06], [5.17, 8.23, 3.65], [2.46, 7.03, 3.2], [6.66, 3.03, 6.37], [5.58, 5.27, 0.18], [8.04, 7.34, 1.82], [2.25, 1.14, 0.81], [1.17, 3.4, 10.04], [0.22, 7.49, 8.81], [9.8, 4.76, 9.62], [2.61, 3.44, 6.94], [3.45, 3.72, 0.52], [4.39, 1.85, 4.95], [8.3, 4.52, 2.22], [8.56, 2.37, 8.25], [9.79, 2.23, 3.51], [7.19, 5.29, 8.18], [1.18, 5.91, 6.75], [0.63, 8.25, 5.45], [6.18, 7.72, 6.38], [1.13, 3.53, 1.94], [1.39, 3.97, 4.64], [5.8, 3.01, 1.8], [0.55, 10.15, 9.98], [3.32, 7.5, 5.99], [4.94, 5.83, 2.73], [5.39, 10.46, 10.25], [10.87, 1.11, 5.56], [4.77, 5.3, 6.86], [4.77, 3.43, 8.94], [6.65, 9.63, 8.18], [9.6, 10.06, 5.32], [2.19, 1.31, 3.49], [4.42, 10.69, 6.53], [8.18, 10.18, 10.4], [9.81, 1.91, 10.93], [2.76, 9.47, 2.04], [0.39, 10.37, 3.22], [3.13, 5.6, 9.05], [6.99, 2.15, 10.19], [3.78, 3.57, 3.16], [1.09, 10.06, 7.23], [9.17, 7.86, 6.57], [5.5, 7.2, 9.2], [3.02, 0.65, 8.87], [5.7, 8.46, 0.97], [0.2, 1.2, 8.19], [7.9, 0.5, 6.61], [5.87, 1.18, 8.07], [8.9, 10.97, 2.61], [4.68, 0.66, 2.28], [8.99, 5.12, 5.05], [3.24, 6.82, 0.35], [8.07, 8.29, 4.38], [3.16, 8.81, 8.35], [10.62, 3.71, 7.15], [6.76, 1.68, 3.95], [2.88, 9.81, 4.69], [10.5, 7.63, 3.35], [10.43, 6.07, 1.1]], "Zr": [[6.66, 8.76, 10.19], [1.69, 7.91, 7.2], [4.02, 7.73, 1.95]]}}, "density": {"method": "The volume that VASP's r²SCAN+rVV10 gave after the learned potential's quench.", "known_error": "It was 4% from the measured density (root mean square) in 45 oxide glasses and dense films.", "g_per_cm3": 6.19}, "thermal_conductivity": {"method": "Calculated by the harmonic theory of Allen and Feldman, in r²SCAN+rVV10 without spin, by our plane-wave PAW DFT code. That relaxed the cell's atoms again at its volume, to 0.003 eV/Å, and found its force constants by perturbation theory, at 500 eV and Γ. They were interpolated to 4×4×4 wavevectors, with the long-ranged forces of the Born charges. A mode's diffusivity sums its couplings to the others by the heat flux, and we gave that sum's delta function a Gaussian's standard deviation of 1.1 meV, which is four spacings of the lower half of the modes. The modes have Bose–Einstein statistics, and the structure is frozen at every temperature. Anharmonicity, the long free paths of sound waves, any electrons' heat and a film's interfaces are left out.", "known_error": "It usually reads low, and it failed its check on films. For about 55 bulk oxide glasses at room temperature, it gave a median 0.8 of the measured value, and 0.65 to 1.1 for eight in ten. About a quarter of those were measured as diffusivities, which we multiplied by our own heat capacities. For 19 oxide and nitride films the median was 0.8 too, but that range was 0.5 to 1.6, and it predicted the changes between one laboratory's films no better than assuming none. In–Zn and In–Ga–Zn oxides read 0.45 to 0.75, and no oxide of Hf or Zr could be checked. Other temperatures are nearly unchecked, and the cold values can be much lower still, as Si₃N₄'s was at 100 K.", "at_300_k_w_per_m_k": 0.801, "along_x_y_and_z_at_300_k_w_per_m_k": [0.793, 0.767, 0.841], "by_temperature_w_per_m_k": {"100 K": 0.377, "150 K": 0.535, "200 K": 0.654, "250 K": 0.739, "300 K": 0.801, "400 K": 0.877, "500 K": 0.919, "600 K": 0.945}}, "dielectric_response": {"method": "Perturbation theory in r²SCAN+rVV10 by our DFT code, on a shifted 2×2×2 mesh, with the ions' part from the harmonic modes at Γ. One soft mode can dominate that part in a cell.", "known_error": "These weren't themselves checked against measurements. In 356 oxide cells both constants were a median 2% above those of a method in VASP, whose static constant erred by about 25% against measured oxides. That one was 1.6 to 1.8 times too high for five of nine films with much La or Zr, and only 0.4 to 0.6 of the four highest measured constants, those of Nb₂O₅, SrTa₂O₆, LaLuO₃ and a bismuth borate.", "electronic_dielectric_constant": 3.88, "static_dielectric_constant": 18.5, "mean_born_charges_e": {"Al": 2.84, "Hf": 4.68, "La": 4.14, "O": -2.33, "Zr": 5.09}}, "run_times": ["r²SCAN+rVV10 relaxation, perturbation theory with a field and Allen–Feldman sums in our DFT code (101 atoms): 607 s on 16 vCPUs (AMD EPYC)."]}